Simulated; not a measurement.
{"formula": "Ta2PtSe4S2", "space_group": "C2/m", "property": "relaxed structure and formation energy", "method": {"name": "r²SCAN+rVV10", "program": "our DFT code", "known_error": "On layered crystals in our tests, it missed measured formation enthalpies by 0.08 eV per atom and volumes by 1.9% on average. Its competing phases and elements may have used any of our builds. Put on one zero, their energies agreed within 0.13 meV per atom in nine of ten, but about one magnetic run in fifty ended in another state."}, "notes": ["A learned potential took the relaxation's first steps, and DFT finished it. No distortion of lower symmetry was looked for, except any that an order of spins or orbitals brings, so the crystal may be unstable against one.", "The values with spin–orbit coupling rest on a further run, with no atom moved. All the others leave it out. In our tests on six compounds, our DFT code and VASP differed by 0.01 eV per atom on average in the coupling's effect on the formation energy.", "The hull is built from a list of measured and predicted phases of these elements, in the same method. Most of those were relaxed by a learned potential and then loosely by DFT, which in a few left the potential's cell as it was.", "In our tests the cohesive energies of 22 transition metals missed by 0.4 eV per atom on average, and a compound carries its elements' errors in proportion.", "The states at the Fermi level are averaged over about 0.1 eV.", "A label such as Se1 counts that element's sites, in the structure's order.", "The formation energy is relative to fcc Pt, bcc Ta, trigonal Se and orthorhombic S₈.", "Our list of phases has no other structure of this formula, so none was compared."], "values": {"formation_energy_eV_per_atom": -0.855, "energy_above_hull_meV_per_atom": 14, "cohesive_energy_eV_per_atom": 5.27, "band_gap_eV": 0.0, "states_at_fermi_level_per_eV_per_atom": 0.15, "unenhanced_sommerfeld_coefficient_mJ_per_K2_per_mol_of_atoms": 0.35, "density_g_per_cm3": 8.03, "volume_Å3_per_atom": 21.53, "magnetic_order": "none", "formation_energy_with_spin_orbit_eV_per_atom": -0.845, "band_gap_with_spin_orbit_eV": 0.0, "states_at_fermi_level_with_spin_orbit_per_eV_per_atom": 0.15, "dimensions_of_bonding": 2, "is_polar": false, "nearest_neighbours_Å": {"Pt–Se": 2.45, "Ta–S": 2.49}, "neighbours": {"Pt": "4 Se (2 at 2.45 and 2 at 2.46 Å), 4 Ta at 3.34 Å and 2 Pt at 3.36 Å [PtSe₄ square, angles 86 to 94°]", "Ta": "3 S (2 at 2.49 and 1 at 2.60 Å), 4 Se (2 at 2.61 and 2 at 2.62 Å), 2 Pt at 3.34 Å and 2 Ta at 3.36 Å", "Se1": "1 Pt at 2.46 Å and 2 Ta at 2.62 Å", "Se2": "1 Pt at 2.45 Å and 2 Ta at 2.61 Å", "S": "3 Ta (2 at 2.49 and 1 at 2.60 Å)"}, "lowest_mixture_of_other_formulas": [{"formula": "Ta2PtSe6", "space_group": "C2/m", "share_of_atoms": 0.38, "formation_energy_eV_per_atom": -0.783, "structure_is_by_analogy": true}, {"formula": "Ta27S50", "space_group": "P1", "share_of_atoms": 0.342, "formation_energy_eV_per_atom": -1.245, "structure_is_from": "the Materials Project"}, {"formula": "PtSe2", "space_group": "P-3m1", "share_of_atoms": 0.207, "formation_energy_eV_per_atom": -0.443, "structure_is_from": "the Materials Project"}, {"formula": "TaSe3", "space_group": "P2_1/m", "share_of_atoms": 0.071, "formation_energy_eV_per_atom": -0.762, "structure_is_from": "the Materials Project"}], "energy_above_that_mixture_meV_per_atom": 14}, "structure": {"cell": {"a": 12.546, "b": 3.358, "c": 10.329, "beta": 117.07}, "sites": [["Pt", "2a", 0, 0, 0], ["Ta", "4i", 0.3157, 0, 0.7015], ["Se", "4i", 0.0085, 0, 0.2424], ["Se", "4i", 0.2191, 0, 0.1284], ["S", "4i", 0.3314, 0, 0.4589]], "relaxed_in": "r²SCAN+rVV10", "before_relaxation": {"source": "a calculated one from the Open Quantum Materials Database", "space_group": "C2/m", "cell": {"a": 13.63, "b": 3.372, "c": 10.809, "beta": 120.91}, "sites": [["Pt", "2a", 0, 0, 0], ["Ta", "4i", 0.3182, 0, 0.7015], ["Se", "4i", 0.0142, 0, 0.2378], ["Se", "4i", 0.2122, 0, 0.1345], ["S", "4i", 0.3247, 0, 0.4636]]}}, "notes_on_the_results": {"notes": ["Through its 4 Se, Pt shares edges with 4 Ta. Through its 4 Se and 3 S, Ta shares faces with 2 Ta, and edges with 2 Pt and 2 Ta.", "The strongest bonds, judged by their lengths, form layers, and the shortest contact between those is Se–Se at 3.51 Å.", "No lower state came from starting with parallel spins.", "It has no gap, as the valence and conduction bands overlap, by at least 0.54 eV.", "With spin–orbit coupling it has no gap, as the valence and conduction bands overlap by at least 0.56 eV. Without it there is none, as they overlap by at least 0.54 eV. The two overlaps come from different k-points, so a change in them needn't all be the coupling's."]}, "run_times": {"relaxation_and_ground_state": ["The learned potential PET-MAD, first guess at the structure, which DFT may not use (9 atoms): 8 s on 4 vCPUs (AMD EPYC).", "Our DFT code, r²SCAN+rVV10 single point, 2 runs (9 atoms): 14 s (54 k-points, spin-polarised) and 16 s (225 k-points, light settings) on 4 vCPUs (AMD EPYC).", "Our DFT code, r²SCAN+rVV10 single point, 2 runs (9 atoms, 225 k-points, spin-polarised, light settings): 9 s each on 16 vCPUs (AMD EPYC).", "Our DFT code, r²SCAN+rVV10 relaxation, 3 runs (9 atoms): from 13 s (225 k-points, 6 steps) to 20 s (225 k-points, 9 steps) on 16 vCPUs (AMD EPYC), summing to 50 s.", "Our DFT code, r²SCAN+rVV10 single point with band energies, 3 runs (9 atoms, 240 k-points): from 8 s (bands at 13 k-points) to 27 s (bands at 1,103 k-points) on 16 vCPUs (AMD EPYC), summing to 49 s.", "Our DFT code, r²SCAN+rVV10 single point with density of states (9 atoms, 108 k-points, 864-point k-mesh for the density of states): 9 s on 16 vCPUs (AMD EPYC).", "Our DFT code, r²SCAN+rVV10+SOC single point with density of states (9 atoms, 108 k-points, 864-point k-mesh for the density of states): 36 s on 16 vCPUs (AMD EPYC).", "Our DFT code, r²SCAN+rVV10+SOC single point with band energies (9 atoms, 108 k-points, bands at 13 k-points): 16 s on 16 vCPUs (AMD EPYC).", "Together these used 50 vCPU-minutes."]}}